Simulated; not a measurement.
{"formula": "NaAgAl2Te4", "space_group": "I-4", "property": "band gap", "method": {"name": "HSE06, without phonons or spin–orbit coupling, but for the values that name the coupling", "program": "dft", "known_error": "In our tests on 80 compounds of Cu or Ag, HSE06 missed the measured gap by 0.35 eV on average, and was usually too narrow."}, "notes": ["The change that spin–orbit coupling makes to the gap is from HSE06 made self-consistent with it."], "values": {"band_gap_eV": 2.43, "gap_type": "direct", "valence_top_at": "Γ", "conduction_bottom_at": "Γ", "least_direct_gap_eV": 2.43, "band_gap_with_spin_orbit_eV": 2.23, "least_direct_gap_with_spin_orbit_eV": 2.23}, "structure": {"cell": {"a": 6.638, "c": 11.567}, "sites": [["Na", "2a", 0, 0, 0], ["Ag", "2c", 0, 0.5, 0.25], ["Al", "2b", 0, 0, 0.5], ["Al", "2d", 0, 0.5, 0.75], ["Te", "8g", 0.2143, 0.2401, 0.63]], "relaxed_in": "r²SCAN+rVV10", "starting_structure": "a calculated one from the Open Quantum Materials Database"}, "ground_state": {"method": "r²SCAN+rVV10", "program": "dft", "energy_above_hull_meV_per_atom": 31, "band_gap_eV": 2.02, "band_gap_with_spin_orbit_eV": 1.86, "magnetic_order": "none"}, "run_times": {"this_property": ["HSE06 single point with band energies, 2 runs (8 atoms): 5 s (16 k-points, bands at 1 k-point) and 27 s (32 k-points, bands at 5 k-points) on 16 vCPUs.", "HSE06+SOC single point with band energies (8 atoms, 16 k-points, bands at 1 k-point): 28 s on 16 vCPUs (AMD EPYC).", "Together these used 16 vCPU-minutes."]}}